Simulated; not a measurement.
{"formula": "ZrTeSe4", "space_group": "P2/m", "property": "band gap", "method": {"name": "HSE06, without phonons or spin–orbit coupling, but for the values that name the coupling", "program": "dft", "known_error": "In our tests on 150 semiconductors to which it gave 1 to 4 eV, HSE06 missed the measured gap by 0.3 eV on average, and was up to about 1 eV too narrow in ionic ones."}, "notes": ["The change that spin–orbit coupling makes to the gap is from HSE06 made self-consistent with it.", "In our tests on 16 gaps under 4 eV, HSE06 with the coupling was 0.2 eV narrower than measured on average, and it can be 1 eV narrower in an ionic crystal.", "Coordinates of k are in the reciprocal axes of the conventional cell."], "structure": {"cell": {"a": 6.147, "b": 3.86, "c": 6.817, "beta": 90.52}, "sites": [["Zr", "1a", 0, 0, 0], ["Te", "1f", 0, 0.5, 0.5], ["Se", "2m", 0.259, 0, 0.3225], ["Se", "2n", 0.253, 0.5, 0.8403]], "relaxed_in": "r²SCAN+rVV10", "starting_structure": "a calculated one from the Alexandria database"}, "values": {"band_gap_eV": 1.14, "gap_type": "indirect", "valence_top_at": "zone-boundary point k = (0.5, 0.5, 0)", "conduction_bottom_at": "zone-boundary point k = (0, 0, 0.5)", "least_direct_gap_eV": 1.2, "least_direct_gap_at": "zone-boundary point k = (0, 0, 0.5)", "band_gap_with_spin_orbit_eV": 1.04, "gap_type_with_spin_orbit": "indirect, but nearly direct", "least_direct_gap_with_spin_orbit_eV": 1.07}, "ground_state": {"method": "r²SCAN+rVV10", "program": "dft", "energy_above_hull_meV_per_atom": 65, "band_gap_eV": 0.93, "band_gap_with_spin_orbit_eV": 0.83, "magnetic_order": "none"}, "run_times": {"this_property": ["HSE06 single point with band energies, 2 runs (6 atoms): 15 s (45 k-points, bands at 2 k-points) and 23 s (96 k-points, bands at 5 k-points) on 16 vCPUs (AMD EPYC).", "HSE06+SOC single point with band energies (6 atoms, 45 k-points, bands at 2 k-points): 90 s on 16 vCPUs (AMD EPYC).", "Together these used 34 vCPU-minutes."]}}